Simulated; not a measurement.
{"formula": "Sn5Bi", "space_group": "P6/mmm", "property": "optical response and colour of a metal", "method": {"name": "r²SCAN", "program": "dft", "known_error": "In our tests on 21 metals, its reflectance near 633 nm missed the measured one by 4 percentage points in the median, but by 19 to 28 in copper, TiN and AuAl₂, and in an earlier test by 38 in VN."}, "notes": ["The spectrum is that of independent particles, without local fields or spin–orbit coupling. The free electrons' damping isn't calculated, but taken as 0.1 eV. The transitions between bands are smeared by 0.1 eV, and their lifetimes, which would smooth peaks and dips, are left out.", "A reflectance is a flat surface's at normal incidence, and the colour is that of its mirror reflection in daylight. They and ε are means over polarisations. The film is free-standing and has that mean ε, and the sunlight is AM1.5G. The sphere is far smaller than the wavelength, and a value for a range is a mean over photon energy. The dip is the lowest clear local minimum from 390 to 750 nm, and its place is only rough.", "The lowest plasmon is taken as the first energy at which ε₁ rises through zero with an ε₂ under 2, or under 5 if that zero is sharp. The strongest peak of energy loss can lie far higher. Over 8 eV ε₁ often grazes zero, so the plasmon can be many eV wide, and another zero could have counted. Its energy hasn't been tested against measurement.", "The remaining notes are on the crystal's structure and ground state.", "r²SCAN puts grey tin, the reference for Sn, about 0.1 eV per atom too far below white tin, the metal (against the real difference in Mehl et al., arXiv:2010.07168). So a metal's formation energy can be about 0.1 eV too high for each Sn atom, as our fit to measured intermetallics also finds, with a wide scatter. That changes its energy above the hull only where elemental Sn is a competing phase."], "structure": {"cell": {"a": 5.679, "c": 6.183}, "sites": [["Sn", "1a", 0, 0, 0], ["Sn", "2c", "1/3", "2/3", 0], ["Sn", "2d", "1/3", "2/3", 0.5], ["Bi", "1b", 0, 0, 0.5]], "relaxed_in": "r²SCAN", "starting_structure": "a calculated one from the Alexandria database"}, "values": {"unscreened_plasma_energy_of_free_electrons_eV": 9.03, "least_unscreened_plasma_energy_over_polarisations_eV": 8.41, "polarisation_of_plasmon_and_onset": "none, as they are those of the mean ε", "lowest_plasmon_eV": 13.62, "interband_onset_eV": null, "reflectance_percent": {"450 nm": 88, "550 nm": 84, "633 nm": 80, "650 nm": 82}, "permittivity_at_633_nm": {"ε1": -27, "ε2": 20}, "dip_in_reflectance": {"wavelength_nm": 610, "reflectance_percent": 78}, "interband_ε2": {"0.5 eV": 118, "0.75 eV": 35, "1 eV": 36, "1.25 eV": 41, "1.5 eV": 30, "2 eV": 20, "3 eV": 5.6, "5 eV": 3.9}, "plasmonic_quality_−ε1/ε2_at_633_nm": 1.4, "colour_CIELAB": {"L*": 93, "a*": -2, "b*": -4, "C*": 4}, "sunlight_absorbed_by_an_opaque_piece_percent": 13, "daylight_through_a_10_nm_film_percent": 12, "width_of_hyperbolic_range_eV": 0.0, "absorption_of_a_small_sphere_in_water_um2_per_um3": {"400 to 700 nm": 4.9, "700 to 1350 nm": 1.4}, "mean_interband_ε2_from_800_to_2500_nm": 43}, "ground_state": {"method": "r²SCAN", "program": "dft", "energy_above_hull_meV_per_atom": 148, "magnetic_order": "none"}, "notes_on_the_results": {"notes": ["The free electrons' plasma energy is 9.03 eV (9.3 across c and 8.4 along c). With the transitions between bands, the lowest plasmon lies at 13.62 eV, where the mean ε₁ rises through zero and ε₂, with the free electrons' part, is 0.23. By axis, the lowest plasmons are: none under 8 eV across c and 4.84 eV along c.", "Up to 8 eV, the mean ε₂ of the transitions between bands has local peaks of 45 at 1.2 eV and 6.0 at 5.4 eV. It is already over 1 at 0.3 eV, the lowest energy that is looked at, so no onset is given. A clear window, in which it stays under 1 just above the plasmon, is looked for only where the plasmon lies under 5 eV.", "At 633 nm, by axis, ε is −20 + 22i across c and −42 + 16i along c. Depending on the polarisation, it reflects 75% across c and 90% along c, a contrast of 16 points by the unrounded values.", "Between 0.5 and 5 eV, a small sphere of it in water absorbs with its most prominent peak at 4.50 eV, where its cross-section for each volume is 280 μm² per μm³ and ε is −3.5 + 0.76i for the polarisation that absorbs most. The sphere's plasmon needs ε₁ near −3.5 and a small ε₂.", "From 4.85 eV to 5.20 eV, ε₁ is negative for one polarisation and positive for another. But to count as hyperbolic it has to be larger in size than ε₂ in both, and no such range is 0.05 eV wide. Within that stretch it comes nearest at 4.92 eV, where ε is −4.0 + 3.6i across c and 0.59 + 2.8i along c."]}, "run_times": {"this_property": ["r²SCAN single point with independent-particle optics (6 atoms, 448 k-points, 95 bands, k·p interpolation between the k-points): 30 s on 4 vCPUs (AMD EPYC)."]}}